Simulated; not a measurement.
{"formula": "Fe7(PO4)6", "space_group": "P-1", "property": "surface energy and band edges", "of": {"face": "(0 1 0)", "termination": "O (out of FeO3), with FeO2 (out of FeO3) at 0.58 Å and P at 0.94 Å beneath it as cut"}, "method": {"name": "r²SCAN+U (U = 2.5 eV on Fe) on a slab", "program": "dft", "known_error": "Magnets with a gap are untested, and on ten faces of other crystals ionisation energies were on average 0.8 eV too low in r²SCAN and 0.4 eV off in HSE06, and up to 1.7 and 1.1 too low. No slab in those tests had a U."}, "notes": ["Those differ slightly, which adds to the error of any difference between the runs, and can by itself fail a check.", "The slab was started in the crystal's magnetic order, and no other was tried at the face.", "The moments are sizes, for each element's outermost atoms, however deep those lie. Each is within a sphere whose radius is about 0.4 of its atom's shortest bond, so a change in that bond at the face changes the value by that alone.", "The cut isn't flat, but goes round some atoms.", "The cut breaks 14.1 Fe–O (2.06 to 2.21 Å) bonds per nm², for the two new faces together.", "The slab is bare and stoichiometric. A learned potential (PET-OMat) chose its cut and starting positions, from which r²SCAN+U relaxed it, with its middle held. A reconstruction may have been missed.", "The remaining notes are on the crystal's structure and ground state.", "In our tests on oxides, the gap in r²SCAN with a U missed measured ones by 0.5 eV on average, and was about as often too wide as too narrow.", "r²SCAN+U can choose the wrong magnetic order, or give one to a crystal that really has none."], "caution": "Some of these results are doubtful; see the notes after them.", "values": {"surface_energy_J_per_m2": 0.68, "ionisation_energy_eV": 6.06, "electron_affinity_eV": 5.06, "gap_at_face_eV": 1.0, "tensile_surface_stress_averaged_over_directions_N_per_m": 2.1, "outer_atoms_move_out_from_slab_middle_A": {"O": -0.14}, "moment_within_spheres_of_topmost_atoms_μB": {"Fe": 3.8}, "their_moment_within_spheres_in_the_crystal_μB": {"Fe": 3.93}}, "structure": {"cell": {"a": 6.39, "b": 7.972, "c": 9.355, "alpha": 105.17, "beta": 108.33, "gamma": 101.52}, "sites": [["Fe", "1a", 0, 0, 0], ["Fe", "2i", 0.0446, 0.7228, 0.5294], ["Fe", "2i", 0.2817, 0.8108, 0.289], ["Fe", "2i", 0.3834, 0.4527, 0.1142], ["P", "2i", 0.0931, 0.5949, 0.8335], ["P", "2i", 0.2289, 0.1515, 0.7679], ["P", "2i", 0.3992, 0.2314, 0.3699], ["O", "2i", 0.0203, 0.1901, 0.6572], ["O", "2i", 0.0661, 0.5508, 0.6552], ["O", "2i", 0.1152, 0.7892, 0.9177], ["O", "2i", 0.1219, 0.5331, 0.1618], ["O", "2i", 0.2107, 0.9523, 0.7048], ["O", "2i", 0.2256, 0.2018, 0.9394], ["O", "2i", 0.2505, 0.2803, 0.4628], ["O", "2i", 0.2766, 0.0383, 0.2406], ["O", "2i", 0.3092, 0.5412, 0.9163], ["O", "2i", 0.3668, 0.7617, 0.5073], ["O", "2i", 0.4479, 0.365, 0.2852], ["O", "2i", 0.4559, 0.2699, 0.773]], "relaxed_in": "r²SCAN+U (U = 2.5 eV on Fe)", "starting_structure": "a calculated one from the Materials Project", "slab": {"atoms": 222, "thickness_A": 22.0, "surface_cell": {"a": 9.36, "b": 12.78, "gamma": 108.3}}}, "ground_state": {"method": "r²SCAN+U", "program": "dft", "energy_above_hull_meV_per_atom": 0, "magnetic_order": "antiferromagnetic"}, "notes_on_the_results": {"notes": ["A calculation of the band edges in HSE06 failed.", "In the slab's middle, the orbitals that have a U started from the crystal's own filling. Near its faces they went on from a thinner slab's, which had started from that too. The free atoms were slightly shaken. Some or all of the outer Fe ions ended in another filling than the crystal's. The outer ions' other fillings weren't searched, and one may lie lower."]}, "run_times": {"this_property": ["The learned potential PET-OMat, first guess at the structure, which DFT may not use (74 atoms): 19 s on 4 vCPUs (Intel Xeon).", "The learned potential PET-OMat, screening and relaxations of candidate slabs, 6 runs: from 9 s (at most 96 atoms) to 13 min (at most 200 atoms, 6 faces) on 16 vCPUs, summing to 30 min.", "r²SCAN+U relaxation in a fixed cell, 8 runs (spin-polarised): from 6.8 min (74 atoms, 60 k-points, 8 steps) to 30 min (148 atoms, 6 k-points, cell with vacuum, 10 steps) on 16 vCPUs (AMD EPYC), summing to 2.0 h.", "r²SCAN+U relaxation in a fixed cell (222 atoms, 6 k-points, spin-polarised, cell with vacuum, 8 steps): 13 min on 32 vCPUs (AMD EPYC).", "r²SCAN+U single point, 12 runs (spin-polarised): from 78 s (74 atoms, 45 k-points) to 15 min (222 atoms, 12 k-points, cell with vacuum) on 16 vCPUs (AMD EPYC), summing to 67 min.", "r²SCAN+U single point with band energies, 5 runs (spin-polarised): from 29 s (74 atoms, 12 k-points, bands at 1 k-point) to 26 min (222 atoms, 12 k-points, bands at 14 k-points, cell with vacuum) on 16 vCPUs (AMD EPYC), summing to 72 min.", "HSE06 single point with band energies (74 atoms, 8 k-points, bands at 2 k-points, spin-polarised): 2.6 min on 32 vCPUs (AMD EPYC).", "PBEsol+U single point, 2 runs (74 atoms, 4 k-points, spin-polarised): 14 to 17 s each on 16 vCPUs (AMD EPYC).", "PBEsol+U search for the lowest filling of the orbitals (74 atoms, 4 k-points, spin-polarised, light settings): 4.4 min on 16 vCPUs (AMD EPYC).", "HSE06 single point with band energies (74 atoms, 8 k-points, bands at 2 k-points, spin-polarised): 42 min on 32 vCPUs (AMD EPYC).", "HSE06 single point, with its SCF unconverged, 6 runs (148 atoms, 4 k-points, spin-polarised, cell with vacuum): 46 min to 2.4 h each on 32 vCPUs, summing to 9.5 h.", "Together these used 412 vCPU-hours.", "These runs were for 3 cuts of its faces together."]}}